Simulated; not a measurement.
{"formula": "Mn3Sn2Se2", "space_group": "R-3m", "property": "magnetic moments under pressure", "method": {"name": "r²SCAN, from cells of slightly less and more volume with the shape and atoms relaxed, at 0 K", "program": "dft", "known_error": "In our tests of r²SCAN on three strongly magnetic metals, the net moment's fall with pressure was within 12% of the measured one in two of them, but three times too small in YFe₂, and in 29 crystals whose d ln m/d ln V was 1 or more, another meta-GGA found no magnetic order in half, and typically differed by a factor of two in the rest."}, "notes": ["r²SCAN can give V, Cr or Mn moments that are too large, or that the real metal lacks, and may then make it far too soft. In one test, on ten metals in which a third or more of the atoms were of those elements and had at least 1 μB, three bulk moduli were 24 to 43% below the measured ones, and the rest within 18%.", "The values leave out spin–orbit coupling.", "The remaining notes are on the crystal's structure and ground state.", "r²SCAN can give a metal moments that are too large, or that the real one lacks, and can choose the wrong order.", "r²SCAN's large moments on Mn made several metals' volumes over 5% too large in our tests."], "caution": "The crystal's structure or ground state is in some doubt; see the notes after the results.", "values": {"log_moment_slope_with_log_volume": 0.64, "hydrostatic_bulk_modulus_GPa": 44.2}, "structure": {"cell": {"a": 5.943, "c": 14.131}, "sites": [["Mn", "9d", 0.5, 0, 0.5], ["Sn", "3a", 0, 0, 0], ["Sn", "3b", 0, 0, 0.5], ["Se", "6c", 0, 0, 0.2886]], "relaxed_in": "r²SCAN", "starting_structure": "a calculated one from the Open Quantum Materials Database"}, "ground_state": {"method": "r²SCAN", "program": "dft", "energy_above_hull_meV_per_atom": 238, "magnetic_order": "ferrimagnetic"}, "notes_on_the_results": {"notes": ["With 2% less and more volume (steps of 0.02 in ln V), and the shape and atoms relaxed, in the same magnetic order, the pressure changes by +0.91 and −0.86 GPa, which is a bulk modulus of 44.2 GPa. Each 1% of volume changes a by 0.42% and c by 0.15%.", "The integral of the spin density's size, which is 1.78 μB per atom, changes by −1.33% when squeezed and by +1.22% when stretched, so d ln m/d ln V is 0.64. The net moment changes by −0.050 and +0.037 μB per formula unit.", "The remaining notes are on the crystal's structure and ground state.", "In its magnetic order, a distortion strains the crystal by up to 0.8%, which is averaged out in the structure that is given."]}, "run_times": {"this_property": ["r²SCAN relaxation in a fixed cell, 7 runs (7 atoms, 600 k-points, spin-polarised): from 24 s (1 step) to 55 s (2 steps) on 16 vCPUs, summing to 4.8 min."]}}